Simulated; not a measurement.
{"formula": "C11H16O8", "space_group": "P2_1", "property": "electric field gradients and quadrupole couplings", "method": {"name": "r²SCAN+rVV10", "program": "dft", "known_error": "In our tests on 74 crystals, 83 quadrupole couplings of various elements lay typically 10% from the measured ones, and within 25% four times in five, though small ones can be far off."}, "notes": ["The gradients are for atoms at rest. Vzz is the tensor's principal value of largest size. A coupling is the size of eQVzz/h, for the isotope's tabulated quadrupole moment Q (Stone, IAEA, INDC(NDS)-0833, 2021). A site's number counts its element's sites in the structure's order.", "Our tests had no ²H. Where water or a CH₃, NH₃ or NH₄ group turns, a measured coupling is an average, and can be far smaller.", "The remaining notes are on the crystal's structure and ground state.", "In a crystal of molecules, the gap in r²SCAN+rVV10 was typically 35 to 45% narrower than by G₀W₀ in our tests."], "caution": "Some of these results are doubtful; see the notes after them.", "structure": {"cell": {"a": 5.725, "b": 6.765, "c": 14.89, "beta": 97.76}, "sites": [["C", "2a", 0.0219, 0, 0.4859], ["C", "2a", 0.0584, 0.7345, 0.7853], ["C", "2a", 0.0575, 0.5349, 0.153], ["C", "2a", 0.147, 0.7394, 0.1803], ["C", "2a", 0.1459, 0.0281, 0.5676], ["C", "2a", 0.1744, 0.0475, 0.9102], ["C", "2a", 0.1758, 0.1298, 0.3452], ["C", "2a", 0.186, 0.9708, 0.4177], ["C", "2a", 0.297, 0.8477, 0.9241], ["C", "2a", 0.3075, 0.7346, 0.8368], ["C", "2a", 0.3956, 0.024, 0.5572], ["H", "2a", 0.0283, 0.8044, 0.2245], ["H", "2a", 0.0634, 0.1616, 0.1734], ["H", "2a", 0.0839, 0.0479, 0.6325], ["H", "2a", 0.138, 0.8306, 0.1194], ["H", "2a", 0.1677, 0.4978, 0.5314], ["H", "2a", 0.1683, 0.8236, 0.3872], ["H", "2a", 0.1892, 0.4566, 0.1193], ["H", "2a", 0.197, 0.7568, 0.9666], ["H", "2a", 0.2232, 0.2722, 0.3769], ["H", "2a", 0.2556, 0.2123, 0.0163], ["H", "2a", 0.2934, 0.1482, 0.8803], ["H", "2a", 0.3035, 0.0933, 0.299], ["H", "2a", 0.4018, 0.6657, 0.2781], ["H", "2a", 0.4254, 0.8085, 0.7948], ["H", "2a", 0.4396, 0.4666, 0.8112], ["H", "2a", 0.4731, 0.4439, 0.9731], ["O", "2a", 0.018, 0.4311, 0.2337], ["O", "2a", 0.0562, 0.6358, 0.703], ["O", "2a", 0.1293, 0.1176, 0.9957], ["O", "2a", 0.3869, 0.5403, 0.861], ["O", "2a", 0.3859, 0.7448, 0.2228], ["O", "2a", 0.4176, 0.983, 0.4693], ["O", "2a", 0.4299, 0.5511, 0.3878], ["O", "2a", 0.4695, 0.3787, 0.0317]], "relaxed_in": "r²SCAN+rVV10", "starting_structure": "a measured one from the Crystallography Open Database"}, "values": {"sites": {"C1": {"Vzz_1e21_V_per_m2": 4.2, "asymmetry": 0.35}, "C2": {"Vzz_1e21_V_per_m2": -3.62, "asymmetry": 0.77}, "C3": {"Vzz_1e21_V_per_m2": 4.19, "asymmetry": 0.14}, "C4": {"Vzz_1e21_V_per_m2": 3.87, "asymmetry": 0.33}, "C5": {"Vzz_1e21_V_per_m2": 2.37, "asymmetry": 0.78}, "C6": {"Vzz_1e21_V_per_m2": 3.1, "asymmetry": 0.23}, "C7": {"Vzz_1e21_V_per_m2": 3.75, "asymmetry": 0.51}, "C8": {"Vzz_1e21_V_per_m2": 4.47, "asymmetry": 0.15}, "C9": {"Vzz_1e21_V_per_m2": 3.83, "asymmetry": 0.23}, "C10": {"Vzz_1e21_V_per_m2": 3.62, "asymmetry": 0.16}, "C11": {"Vzz_1e21_V_per_m2": -3.67, "asymmetry": 0.73}, "H1": {"Vzz_1e21_V_per_m2": 2.59, "asymmetry": 0.08, "isotope": "2H", "quadrupole_coupling_size_MHz": 0.179, "highest_NQR_line_MHz": 0.138}, "H2": {"Vzz_1e21_V_per_m2": 2.39, "asymmetry": 0.05, "isotope": "2H", "quadrupole_coupling_size_MHz": 0.165, "highest_NQR_line_MHz": 0.126}, "H3": {"Vzz_1e21_V_per_m2": 2.78, "asymmetry": 0.04, "isotope": "2H", "quadrupole_coupling_size_MHz": 0.192, "highest_NQR_line_MHz": 0.146}, "H4": {"Vzz_1e21_V_per_m2": 2.6, "asymmetry": 0.08, "isotope": "2H", "quadrupole_coupling_size_MHz": 0.18, "highest_NQR_line_MHz": 0.138}, "H5": {"Vzz_1e21_V_per_m2": 2.81, "asymmetry": 0.01, "isotope": "2H", "quadrupole_coupling_size_MHz": 0.194, "highest_NQR_line_MHz": 0.146}, "H6": {"Vzz_1e21_V_per_m2": 2.62, "asymmetry": 0.04, "isotope": "2H", "quadrupole_coupling_size_MHz": 0.181, "highest_NQR_line_MHz": 0.138}, "H7": {"Vzz_1e21_V_per_m2": 2.51, "asymmetry": 0.06, "isotope": "2H", "quadrupole_coupling_size_MHz": 0.174, "highest_NQR_line_MHz": 0.133}, "H8": {"Vzz_1e21_V_per_m2": 2.43, "asymmetry": 0.06, "isotope": "2H", "quadrupole_coupling_size_MHz": 0.168, "highest_NQR_line_MHz": 0.129}, "H9": {"Vzz_1e21_V_per_m2": 2.6, "asymmetry": 0.07, "isotope": "2H", "quadrupole_coupling_size_MHz": 0.18, "highest_NQR_line_MHz": 0.138}, "H10": {"Vzz_1e21_V_per_m2": 3.17, "asymmetry": 0.18, "isotope": "2H", "quadrupole_coupling_size_MHz": 0.219, "highest_NQR_line_MHz": 0.174}, "H11": {"Vzz_1e21_V_per_m2": 2.52, "asymmetry": 0.05, "isotope": "2H", "quadrupole_coupling_size_MHz": 0.174, "highest_NQR_line_MHz": 0.133}, "H12": {"Vzz_1e21_V_per_m2": 2.6, "asymmetry": 0.09, "isotope": "2H", "quadrupole_coupling_size_MHz": 0.18, "highest_NQR_line_MHz": 0.139}, "H13": {"Vzz_1e21_V_per_m2": 3.57, "asymmetry": 0.15, "isotope": "2H", "quadrupole_coupling_size_MHz": 0.246, "highest_NQR_line_MHz": 0.194}, "H14": {"Vzz_1e21_V_per_m2": 2.57, "asymmetry": 0.07, "isotope": "2H", "quadrupole_coupling_size_MHz": 0.178, "highest_NQR_line_MHz": 0.136}, "H15": {"Vzz_1e21_V_per_m2": 3.7, "asymmetry": 0.13, "isotope": "2H", "quadrupole_coupling_size_MHz": 0.256, "highest_NQR_line_MHz": 0.2}, "H16": {"Vzz_1e21_V_per_m2": 3.4, "asymmetry": 0.13, "isotope": "2H", "quadrupole_coupling_size_MHz": 0.235, "highest_NQR_line_MHz": 0.184}, "O1": {"Vzz_1e21_V_per_m2": -18.2, "asymmetry": 0.87, "Vzz_axis": "at 90° to its shortest bond (to C)", "isotope": "17O", "quadrupole_coupling_size_MHz": 11.3, "highest_NQR_line_MHz": 3.04}, "O2": {"Vzz_1e21_V_per_m2": -18.2, "asymmetry": 0.95, "Vzz_axis": "at 90° to its shortest bond (to C)", "isotope": "17O", "quadrupole_coupling_size_MHz": 11.2, "highest_NQR_line_MHz": 3.0}, "O3": {"Vzz_1e21_V_per_m2": 16.0, "asymmetry": 0.97, "isotope": "17O", "quadrupole_coupling_size_MHz": 9.87, "highest_NQR_line_MHz": 2.62}, "O4": {"Vzz_1e21_V_per_m2": -16.8, "asymmetry": 0.94, "Vzz_axis": "at 88° to the line to its nearest atom, an H", "isotope": "17O", "quadrupole_coupling_size_MHz": 10.4, "highest_NQR_line_MHz": 2.77}, "O5": {"Vzz_1e21_V_per_m2": -16.3, "asymmetry": 0.92, "Vzz_axis": "at 88° to the line to its nearest atom, an H", "isotope": "17O", "quadrupole_coupling_size_MHz": 10.1, "highest_NQR_line_MHz": 2.71}, "O6": {"Vzz_1e21_V_per_m2": 14.6, "asymmetry": 0.58, "Vzz_axis": "at 38° to its shortest bond (to C)", "isotope": "17O", "quadrupole_coupling_size_MHz": 9.04, "highest_NQR_line_MHz": 2.56}, "O7": {"Vzz_1e21_V_per_m2": -13.4, "asymmetry": 0.26, "Vzz_axis": "at 87° to its shortest bond (to C)", "isotope": "17O", "quadrupole_coupling_size_MHz": 8.31, "highest_NQR_line_MHz": 2.46}, "O8": {"Vzz_1e21_V_per_m2": -16.3, "asymmetry": 0.9, "Vzz_axis": "at 87° to the line to its nearest atom, an H", "isotope": "17O", "quadrupole_coupling_size_MHz": 10.1, "highest_NQR_line_MHz": 2.71}}}, "ground_state": {"method": "r²SCAN+rVV10", "program": "dft", "energy_above_hull_meV_per_atom": 243, "magnetic_order": "none"}, "notes_on_the_results": {"notes": ["By Löwdin's projections, O1's p orbital along the axis of Vzz holds 1.89 electrons, and the two across it 1.43 each on average; O2's p orbital along the axis of Vzz holds 1.87 electrons, and the two across it 1.44 each on average; O4's p orbital along the axis of Vzz holds 1.92 electrons, and the two across it 1.49 each on average. These counts move charge from anions to cations, so they compare only between sites with like neighbours, and to about 0.03 electron. In our tests such counts followed large changes of a gradient, but not always those of about 10%.", "Where the asymmetry is near 1, Vzz's sign and axis say little."]}, "run_times": {"this_property": ["r²SCAN+rVV10 single point with electric field gradients (70 atoms, 72 k-points): 19 s on 16 vCPUs (AMD EPYC).", "r²SCAN+rVV10 single point (70 atoms, 72 k-points): 37 s on 16 vCPUs (AMD EPYC).", "Together these used 15 vCPU-minutes."]}}